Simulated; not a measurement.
{"material": "amorphous Si₀.₆Pr₀.₄O₁.₈ on GaN", "family": "amorphous insulators on GaN and silicon carbide", "design": {"channel": "GaN", "host": "Si", "guest": "Pr", "share": 0.4, "nitrogen": 0}, "what": "one periodic stack of amorphous Si₀.₆Pr₀.₄O₁.₈ and GaN(0001), with two interfaces", "formula": "Ga120Pr16H18N120O81Si24", "method": "Quenched from the melt with the learned potential PET-MAD, and partly relaxed in r²SCAN (our DFT code) with the channel's inner planes held. The barriers use this stack's line-up, HSE06 edges for the channel, and dielectric-dependent PBE0 edges for the vibrating glass. The channel is two mirrored halves, whose backs are capped with hydrogen and face each other across a gap.", "check_against_measurements": {"summary": "Barriers for holes were compared with 18 photoemission values from three groups, mostly of simple oxides on GaN. A change of insulator within one group's values was 0.63 eV off, against 1.03 eV for predicting no change, but among the metal oxides alone it was hardly better than predicting no change. Barriers for electrons failed the same check (1.6 eV off, no better than no change), and oxynitrides, the interface's own dipole and the other properties are unchecked.", "properties": {"barrier for holes": {"bar": "missed, with an error in a change of 0.63 eV, where 0.5 was allowed and predicting no change gives 1.03", "least_change_taken_as_resolved": "0.65 eV"}}, "failed": {"barrier for electrons": "an error in a change of 1.63 eV, against a bar of 0.50 and 1.60 for predicting no change"}}, "known_limit": "Against 12 measured cases on GaN and SiC, ten of this method's conduction edges were within about 0.8 eV, as often high as low. MgO's was about 3 eV too low, and that of an oxide of Al and Ti 1.5 eV too high. So a change in the barrier for electrons between insulators was no better than predicting none. Where our DFT code holds a lanthanide's 4f shell in the core, it uses pslibrary's PAW files with an added f projector. That projector was set by agreement with VASP, so a repeat in VASP isn't wholly independent.", "caveats": ["The learned potential treated Pr as La. DFT has Pr with its 4f shell in the core, so the edges leave out any 4f levels.", "By our own rule, a cell is partly crystallised if its cations' strongest Bragg peak is over half a perfect crystal's. Glassy ones have 0.15 to 0.4 of it, and some lie between.", "The hybrid's gaps of these glasses can miss those of real films by about 2 eV either way. Silica's is 9.9 eV against a measured 8.9 (Afanas'ev and Stesmans, 2000), and MgO's barriers on GaN are 2.3 eV for holes and 0.1 for electrons, against a measured 1.2 and 2.8 (Supardan and colleagues, 2019)."], "against_photoemission": "This very pair wasn't compared. In the check's SiO₂ on GaN, the barrier for holes is within 0.1 eV of the median of 2 series of measurements (whose values span 1.2 eV). This design may miss by another amount.", "quench_ps": 13.8, "partly_crystallised": false, "strongest_bragg_peak_of_the_cations": 0.221, "barriers_ev": {"electrons": 3.461, "holes": 0.581}, "r2scan_gap_at_one_k_point_ev": 1.567, "largest_force_left_ev_angstrom": 0.112, "structure_from_learned_potential": {"lattice_angstrom": [[9.567, 5.524, 0.0], [-9.567, 5.524, 0.0], [0.0, 0.0, 48.22]], "sites_fractional": [["Ga", 0.0049, 0.5021, 0.5835], ["Ga", 0.1674, 0.8319, 0.578], ["Ga", 0.993, 0.9986, 0.5824], ["Ga", 0.1658, 0.3319, 0.5846], ["Ga", 0.3325, 0.6646, 0.5806], ["Ga", 0.3339, 0.1633, 0.581], ["Ga", 0.4961, 0.497, 0.5822], ["Ga", 0.6646, 0.8323, 0.5818], ["Ga", 0.4999, 0.9947, 0.5809], ["Ga", 0.6595, 0.327, 0.5825], ["Ga", 0.8307, 0.6643, 0.5751], ["Ga", 0.8321, 0.1656, 0.5805], ["N", 0.1654, 0.664, 0.5668], ["N", 0.3345, 0.9982, 0.5672], ["N", 0.1641, 0.163, 0.5703], ["N", 0.3291, 0.4963, 0.5689], ["N", 0.4997, 0.8299, 0.568], ["N", 0.4977, 0.3316, 0.568], ["N", 0.6649, 0.6662, 0.5684], ["N", 0.8308, 0.9969, 0.5673], ["N", 0.6654, 0.1653, 0.5681], ["N", 0.8316, 0.4955, 0.5706], ["N", 0.9976, 0.834, 0.5685], ["N", 0.0013, 0.3347, 0.5697], ["Ga", 0.1666, 0.6655, 0.5272], ["Ga", 0.3345, 0.0007, 0.5272], ["Ga", 0.1665, 0.1669, 0.5287], ["Ga", 0.3321, 0.4989, 0.5284], ["Ga", 0.4999, 0.8331, 0.5277], ["Ga", 0.4998, 0.3333, 0.5279], ["Ga", 0.6645, 0.6668, 0.5273], ["Ga", 0.833, 0.9995, 0.5276], ["Ga", 0.6665, 0.1664, 0.5279], ["Ga", 0.8334, 0.4972, 0.5279], ["Ga", 0.0008, 0.8354, 0.527], ["Ga", 0.0012, 0.3339, 0.5287], ["N", 0.0, 0.5, 0.5147], ["N", 0.1667, 0.8333, 0.5147], ["N", 0.0, 0.0, 0.5147], ["N", 0.1667, 0.3333, 0.5147], ["N", 0.3333, 0.6667, 0.5147], ["N", 0.3333, 0.1667, 0.5147], ["N", 0.5, 0.5, 0.5147], ["N", 0.6667, 0.8333, 0.5147], ["N", 0.5, 0.0, 0.5147], ["N", 0.6667, 0.3333, 0.5147], ["N", 0.8333, 0.6667, 0.5147], ["N", 0.8333, 0.1667, 0.5147], ["Ga", 0.0, 0.5, 0.4741], ["Ga", 0.1667, 0.8333, 0.4741], ["Ga", 0.0, 0.0, 0.4741], ["Ga", 0.1667, 0.3333, 0.4741], ["Ga", 0.3333, 0.6667, 0.4741], ["Ga", 0.3333, 0.1667, 0.4741], ["Ga", 0.5, 0.5, 0.4741], ["Ga", 0.6667, 0.8333, 0.4741], ["Ga", 0.5, 0.0, 0.4741], ["Ga", 0.6667, 0.3333, 0.4741], ["Ga", 0.8333, 0.6667, 0.4741], ["Ga", 0.8333, 0.1667, 0.4741], ["N", 0.1667, 0.6667, 0.4609], ["N", 0.3333, 1.0, 0.4609], ["N", 0.1667, 0.1667, 0.4609], ["N", 0.3333, 0.5, 0.4609], ["N", 0.5, 0.8333, 0.4609], ["N", 0.5, 0.3333, 0.4609], ["N", 0.6667, 0.6667, 0.4609], ["N", 0.8333, 1.0, 0.4609], ["N", 0.6667, 0.1667, 0.4609], ["N", 0.8333, 0.5, 0.4609], ["N", 0.0, 0.8333, 0.4609], ["N", 1.0, 0.3333, 0.4609], ["Ga", 0.1667, 0.6667, 0.4203], ["Ga", 0.3333, 1.0, 0.4203], ["Ga", 0.1667, 0.1667, 0.4203], ["Ga", 0.3333, 0.5, 0.4203], ["Ga", 0.5, 0.8333, 0.4203], ["Ga", 0.5, 0.3333, 0.4203], ["Ga", 0.6667, 0.6667, 0.4203], ["Ga", 0.8333, 1.0, 0.4203], ["Ga", 0.6667, 0.1667, 0.4203], ["Ga", 0.8333, 0.5, 0.4203], ["Ga", 0.0, 0.8333, 0.4203], ["Ga", 1.0, 0.3333, 0.4203], ["N", 0.0, 0.5, 0.407], ["N", 0.1667, 0.8333, 0.407], ["N", 0.0, 0.0, 0.407], ["N", 0.1667, 0.3333, 0.407], ["N", 0.3333, 0.6667, 0.407], ["N", 0.3333, 0.1667, 0.407], ["N", 0.5, 0.5, 0.407], ["N", 0.6667, 0.8333, 0.407], ["N", 0.5, 0.0, 0.407], ["N", 0.6667, 0.3333, 0.407], ["N", 0.8333, 0.6667, 0.407], ["N", 0.8333, 0.1667, 0.407], ["Ga", 0.0, 0.5, 0.3664], ["Ga", 0.1667, 0.8333, 0.3664], ["Ga", 0.0, 0.0, 0.3664], ["Ga", 0.1667, 0.3333, 0.3664], ["Ga", 0.3333, 0.6667, 0.3664], ["Ga", 0.3333, 0.1667, 0.3664], ["Ga", 0.5, 0.5, 0.3664], ["Ga", 0.6667, 0.8333, 0.3664], ["Ga", 0.5, 0.0, 0.3664], ["Ga", 0.6667, 0.3333, 0.3664], ["Ga", 0.8333, 0.6667, 0.3664], ["Ga", 0.8333, 0.1667, 0.3664], ["N", 0.1667, 0.6667, 0.3531], ["N", 0.3333, 1.0, 0.3531], ["N", 0.1667, 0.1667, 0.3531], ["N", 0.3333, 0.5, 0.3531], ["N", 0.5, 0.8333, 0.3531], ["N", 0.5, 0.3333, 0.3531], ["N", 0.6667, 0.6667, 0.3531], ["N", 0.8333, 1.0, 0.3531], ["N", 0.6667, 0.1667, 0.3531], ["N", 0.8333, 0.5, 0.3531], ["N", 0.0, 0.8333, 0.3531], ["N", 1.0, 0.3333, 0.3531], ["H", 0.3333, 1.0, 0.332], ["H", 0.1667, 0.1667, 0.332], ["H", 0.3333, 0.5, 0.332], ["H", 0.5, 0.8333, 0.332], ["H", 0.6667, 0.6667, 0.332], ["H", 0.6667, 0.1667, 0.332], ["H", 0.8333, 0.5, 0.332], ["H", 0.0, 0.8333, 0.332], ["H", 1.0, 0.3333, 0.332], ["Ga", 0.9976, 0.5031, 0.9997], ["Ga", 0.16, 0.8314, 0.0001], ["Ga", 0.0087, 0.0064, 0.9992], ["Ga", 0.1649, 0.3364, 0.0015], ["Ga", 0.3282, 0.6674, 0.9975], ["Ga", 0.3378, 0.1651, 0.0011], ["Ga", 0.4931, 0.4962, 0.0008], ["Ga", 0.6686, 0.8324, 0.9979], ["Ga", 0.5011, 0.997, 0.9995], ["Ga", 0.6691, 0.3286, 0.0015], ["Ga", 0.8256, 0.6605, 0.0006], ["Ga", 0.8359, 0.1672, 0.0048], ["N", 0.1649, 0.6681, 0.0129], ["N", 0.3329, 0.9953, 0.0128], ["N", 0.1721, 0.1713, 0.0137], ["N", 0.3311, 0.5039, 0.0133], ["N", 0.4999, 0.8295, 0.0115], ["N", 0.503, 0.3333, 0.013], ["N", 0.6595, 0.6637, 0.0132], ["N", 0.8372, 0.9979, 0.0127], ["N", 0.6647, 0.1622, 0.0151], ["N", 0.8302, 0.4979, 0.014], ["N", 0.9926, 0.8326, 0.013], ["N", 0.0009, 0.3386, 0.0142], ["Ga", 0.167, 0.667, 0.0535], ["Ga", 0.3336, 0.9989, 0.0537], ["Ga", 0.1673, 0.1671, 0.0541], ["Ga", 0.3334, 0.5016, 0.0538], ["Ga", 0.5, 0.8323, 0.0528], ["Ga", 0.5007, 0.3336, 0.054], ["Ga", 0.6657, 0.6667, 0.0537], ["Ga", 0.8337, 0.9981, 0.0538], ["Ga", 0.6654, 0.1658, 0.0549], ["Ga", 0.8332, 0.4998, 0.0542], ["Ga", 0.999, 0.8333, 0.0537], ["Ga", 0.0009, 0.3353, 0.0546], ["N", 0.0, 0.5, 0.0671], ["N", 0.1667, 0.8333, 0.0671], ["N", 0.0, 0.0, 0.0671], ["N", 0.1667, 0.3333, 0.0671], ["N", 0.3333, 0.6667, 0.0671], ["N", 0.3333, 0.1667, 0.0671], ["N", 0.5, 0.5, 0.0671], ["N", 0.6667, 0.8333, 0.0671], ["N", 0.5, 0.0, 0.0671], ["N", 0.6667, 0.3333, 0.0671], ["N", 0.8333, 0.6667, 0.0671], ["N", 0.8333, 0.1667, 0.0671], ["Ga", 0.0, 0.5, 0.1077], ["Ga", 0.1667, 0.8333, 0.1077], ["Ga", 0.0, 0.0, 0.1077], ["Ga", 0.1667, 0.3333, 0.1077], ["Ga", 0.3333, 0.6667, 0.1077], ["Ga", 0.3333, 0.1667, 0.1077], ["Ga", 0.5, 0.5, 0.1077], ["Ga", 0.6667, 0.8333, 0.1077], ["Ga", 0.5, 0.0, 0.1077], ["Ga", 0.6667, 0.3333, 0.1077], ["Ga", 0.8333, 0.6667, 0.1077], ["Ga", 0.8333, 0.1667, 0.1077], ["N", 0.1667, 0.6667, 0.121], ["N", 0.3333, 1.0, 0.121], ["N", 0.1667, 0.1667, 0.121], ["N", 0.3333, 0.5, 0.121], ["N", 0.5, 0.8333, 0.121], ["N", 0.5, 0.3333, 0.121], ["N", 0.6667, 0.6667, 0.121], ["N", 0.8333, 1.0, 0.121], ["N", 0.6667, 0.1667, 0.121], ["N", 0.8333, 0.5, 0.121], ["N", 0.0, 0.8333, 0.121], ["N", 1.0, 0.3333, 0.121], ["Ga", 0.1667, 0.6667, 0.1616], ["Ga", 0.3333, 1.0, 0.1616], ["Ga", 0.1667, 0.1667, 0.1616], ["Ga", 0.3333, 0.5, 0.1616], ["Ga", 0.5, 0.8333, 0.1616], ["Ga", 0.5, 0.3333, 0.1616], ["Ga", 0.6667, 0.6667, 0.1616], ["Ga", 0.8333, 1.0, 0.1616], ["Ga", 0.6667, 0.1667, 0.1616], ["Ga", 0.8333, 0.5, 0.1616], ["Ga", 0.0, 0.8333, 0.1616], ["Ga", 1.0, 0.3333, 0.1616], ["N", 0.0, 0.5, 0.1749], ["N", 0.1667, 0.8333, 0.1749], ["N", 0.0, 0.0, 0.1749], ["N", 0.1667, 0.3333, 0.1749], ["N", 0.3333, 0.6667, 0.1749], ["N", 0.3333, 0.1667, 0.1749], ["N", 0.5, 0.5, 0.1749], ["N", 0.6667, 0.8333, 0.1749], ["N", 0.5, 0.0, 0.1749], ["N", 0.6667, 0.3333, 0.1749], ["N", 0.8333, 0.6667, 0.1749], ["N", 0.8333, 0.1667, 0.1749], ["Ga", 0.0, 0.5, 0.2154], ["Ga", 0.1667, 0.8333, 0.2154], ["Ga", 0.0, 0.0, 0.2154], ["Ga", 0.1667, 0.3333, 0.2154], ["Ga", 0.3333, 0.6667, 0.2154], ["Ga", 0.3333, 0.1667, 0.2154], ["Ga", 0.5, 0.5, 0.2154], ["Ga", 0.6667, 0.8333, 0.2154], ["Ga", 0.5, 0.0, 0.2154], ["Ga", 0.6667, 0.3333, 0.2154], ["Ga", 0.8333, 0.6667, 0.2154], ["Ga", 0.8333, 0.1667, 0.2154], ["N", 0.1667, 0.6667, 0.2287], ["N", 0.3333, 1.0, 0.2287], ["N", 0.1667, 0.1667, 0.2287], ["N", 0.3333, 0.5, 0.2287], ["N", 0.5, 0.8333, 0.2287], ["N", 0.5, 0.3333, 0.2287], ["N", 0.6667, 0.6667, 0.2287], ["N", 0.8333, 1.0, 0.2287], ["N", 0.6667, 0.1667, 0.2287], ["N", 0.8333, 0.5, 0.2287], ["N", 0.0, 0.8333, 0.2287], ["N", 1.0, 0.3333, 0.2287], ["H", 0.3333, 1.0, 0.2499], ["H", 0.1667, 0.1667, 0.2499], ["H", 0.3333, 0.5, 0.2499], ["H", 0.5, 0.8333, 0.2499], ["H", 0.6667, 0.6667, 0.2499], ["H", 0.6667, 0.1667, 0.2499], ["H", 0.8333, 0.5, 0.2499], ["H", 0.0, 0.8333, 0.2499], ["H", 1.0, 0.3333, 0.2499], ["Pr", 0.601, 0.4134, 0.9307], ["Si", 0.9577, 0.819, 0.8339], ["O", 0.46, 0.8797, 0.849], ["O", 0.0151, 0.2646, 0.6681], ["Pr", 0.2637, 0.8834, 0.8653], ["Si", 0.7837, 0.6494, 0.6951], ["O", 0.2349, 0.2524, 0.7678], ["O", 0.9336, 0.0775, 0.7091], ["O", 0.348, 0.1541, 0.9628], ["Si", 0.3867, 0.3143, 0.7821], ["O", 0.8933, 0.6913, 0.8552], ["Si", 0.0557, 0.8418, 0.9345], ["O", 0.8131, 0.0865, 0.8325], ["O", 0.3379, 0.7569, 0.9064], ["O", 0.3564, 0.1131, 0.855], ["O", 0.4982, 0.0686, 0.8897], ["O", 0.8204, 0.8087, 0.7027], ["O", 0.7689, 0.6248, 0.9637], ["Si", 0.5365, 0.4526, 0.7272], ["O", 0.7316, 0.1459, 0.9214], ["Pr", 0.8036, 0.468, 0.8679], ["O", 0.9402, 0.3995, 0.843], ["O", 0.0682, 0.0731, 0.9611], ["O", 0.4373, 0.6402, 0.8324], ["O", 0.3516, 0.0616, 0.7424], ["O", 0.478, 0.1421, 0.6637], ["O", 0.9008, 0.7788, 0.8021], ["O", 0.3109, 0.6427, 0.7029], ["O", 0.6215, 0.2904, 0.6202], ["Si", 0.7515, 0.7348, 0.9432], ["O", 0.9544, 0.9793, 0.6216], ["O", 0.1249, 0.8893, 0.8303], ["O", 0.3509, 0.137, 0.6189], ["O", 0.3986, 0.4085, 0.8089], ["Pr", 0.5641, 0.1426, 0.7107], ["O", 0.4616, 0.5395, 0.7154], ["O", 0.104, 0.517, 0.9198], ["O", 0.5067, 0.4168, 0.7597], ["O", 0.1225, 0.8473, 0.9639], ["Si", 0.6888, 0.1573, 0.953], ["O", 0.9942, 0.4829, 0.7927], ["O", 0.6397, 0.2465, 0.8458], ["Pr", 0.1984, 0.1342, 0.7223], ["O", 0.6752, 0.8588, 0.62], ["O", 0.6998, 0.8303, 0.9596], ["Si", 0.3008, 0.4045, 0.9448], ["O", 0.8483, 0.038, 0.8875], ["O", 0.6709, 0.2898, 0.9629], ["O", 0.3605, 0.9211, 0.7857], ["O", 0.2267, 0.7487, 0.6603], ["Si", 0.3063, 0.4966, 0.7029], ["Pr", 0.7616, 0.2275, 0.8067], ["Pr", 0.1522, 0.9744, 0.6508], ["O", 0.1786, 0.4377, 0.8181], ["O", 0.9104, 0.8454, 0.9321], ["Pr", 0.1457, 0.7346, 0.7065], ["O", 0.3039, 0.6727, 0.9597], ["O", 0.9748, 0.5332, 0.9635], ["O", 0.5949, 0.8597, 0.8013], ["O", 0.1982, 0.6968, 0.7507], ["Si", 0.536, 0.8101, 0.8326], ["O", 0.3484, 0.5803, 0.7789], ["O", 0.1572, 0.8149, 0.6159], ["Si", 0.2722, 0.6271, 0.9275], ["O", 0.5047, 0.5058, 0.6187], ["O", 0.9316, 0.9472, 0.8431], ["Si", 0.3472, 0.5227, 0.81], ["O", 0.7033, 0.5487, 0.7225], ["O", 0.7842, 0.2001, 0.6972], ["O", 0.6645, 0.8431, 0.8554], ["O", 0.4839, 0.9124, 0.702], ["O", 0.8383, 0.1418, 0.6174], ["O", 0.3342, 0.5212, 0.9216], ["Si", 0.8545, 0.9249, 0.7262], ["Pr", 0.1045, 0.3816, 0.7637], ["O", 0.1613, 0.359, 0.963], ["Si", 0.1662, 0.3068, 0.6553], ["Pr", 0.8459, 0.9583, 0.7887], ["Si", 0.8795, 0.1448, 0.6848], ["O", 0.0396, 0.7085, 0.9176], ["O", 0.253, 0.2583, 0.9267], ["Pr", 0.4524, 0.7979, 0.7556], ["O", 0.7191, 0.894, 0.7445], ["O", 0.4234, 0.1944, 0.791], ["Pr", 0.497, 0.3946, 0.6555], ["O", 0.1719, 0.9511, 0.6948], ["O", 0.5512, 0.0139, 0.9621], ["Si", 0.8176, 0.9988, 0.6303], ["O", 0.9805, 0.95, 0.7472], ["O", 0.1708, 0.9925, 0.92], ["O", 0.836, 0.1774, 0.9666], ["O", 0.212, 0.1971, 0.6668], ["Si", 0.0696, 0.4989, 0.8234], ["O", 0.6565, 0.6385, 0.9184], ["O", 0.4998, 0.0033, 0.6196], ["Si", 0.1803, 0.6893, 0.6291], ["Si", 0.43, 0.0751, 0.7719], ["Si", 0.5089, 0.1903, 0.8682], ["Pr", 0.9544, 0.1613, 0.9275], ["Si", 0.8205, 0.9869, 0.8558], ["O", 0.441, 0.4489, 0.9629], ["Si", 0.4952, 0.1387, 0.6309], ["O", 0.593, 0.1245, 0.7646], ["O", 0.4697, 0.3117, 0.7085], ["O", 0.323, 0.6923, 0.6182], ["Si", 0.9828, 0.5491, 0.9308], ["O", 0.1865, 0.3644, 0.7189], ["O", 0.1749, 0.3208, 0.6223], ["Pr", 0.5714, 0.9213, 0.8993], ["O", 0.0441, 0.5427, 0.6207], ["O", 0.9135, 0.1894, 0.7786], ["O", 0.6739, 0.5975, 0.67], ["O", 0.2965, 0.4564, 0.669], ["Pr", 0.1154, 0.7586, 0.789], ["O", 0.8351, 0.455, 0.9154], ["O", 0.5625, 0.3367, 0.8861], ["O", 0.794, 0.0078, 0.6635], ["Pr", 0.4713, 0.7969, 0.6646], ["O", 0.1557, 0.6622, 0.8305], ["O", 0.9255, 0.6479, 0.6896], ["Si", 0.2145, 0.1132, 0.944]]}, "structure_after_r2scan": {"lattice_angstrom": [[9.567, 5.524, 0.0], [-9.567, 5.524, 0.0], [0.0, 0.0, 48.22]], "sites_fractional": [["Ga", 0.0054, 0.5038, 0.5841], ["Ga", 0.1668, 0.8334, 0.5782], ["Ga", 0.9941, 0.9999, 0.5828], ["Ga", 0.167, 0.333, 0.5852], ["Ga", 0.332, 0.6667, 0.5815], ["Ga", 0.3346, 0.165, 0.5819], ["Ga", 0.4982, 0.499, 0.5843], ["Ga", 0.6654, 0.8338, 0.5822], ["Ga", 0.5002, 0.9969, 0.5822], ["Ga", 0.6607, 0.3297, 0.5824], ["Ga", 0.8309, 0.6659, 0.5761], ["Ga", 0.8333, 0.1675, 0.5809], ["N", 0.1657, 0.6656, 0.5669], ["N", 0.3355, 0.9997, 0.5676], ["N", 0.1651, 0.1642, 0.5704], ["N", 0.3313, 0.499, 0.5698], ["N", 0.4999, 0.8323, 0.5687], ["N", 0.4976, 0.3335, 0.5684], ["N", 0.6653, 0.6678, 0.5686], ["N", 0.8318, 0.9985, 0.5675], ["N", 0.6656, 0.1662, 0.5685], ["N", 0.8327, 0.4977, 0.5704], ["N", 0.9973, 0.8352, 0.5683], ["N", 0.0026, 0.3367, 0.5699], ["Ga", 0.1668, 0.6656, 0.5275], ["Ga", 0.3349, 0.001, 0.5277], ["Ga", 0.1667, 0.167, 0.529], ["Ga", 0.3326, 0.4993, 0.5291], ["Ga", 0.4998, 0.8335, 0.5282], ["Ga", 0.4995, 0.3337, 0.5284], ["Ga", 0.6644, 0.6668, 0.5278], ["Ga", 0.8331, 0.9996, 0.5278], ["Ga", 0.6664, 0.1662, 0.5282], ["Ga", 0.8336, 0.4977, 0.5282], ["Ga", 0.0005, 0.8353, 0.5273], ["Ga", 0.0015, 0.3343, 0.529], ["N", 0.0, 0.5, 0.5147], ["N", 0.1667, 0.8333, 0.5147], ["N", 0.0, 0.0, 0.5147], ["N", 0.1667, 0.3333, 0.5147], ["N", 0.3333, 0.6667, 0.5147], ["N", 0.3333, 0.1667, 0.5147], ["N", 0.5, 0.5, 0.5147], ["N", 0.6667, 0.8333, 0.5147], ["N", 0.5, 0.0, 0.5147], ["N", 0.6667, 0.3333, 0.5147], ["N", 0.8333, 0.6667, 0.5147], ["N", 0.8333, 0.1667, 0.5147], ["Ga", 0.0, 0.5, 0.4741], ["Ga", 0.1667, 0.8333, 0.4741], ["Ga", 0.0, 0.0, 0.4741], ["Ga", 0.1667, 0.3333, 0.4741], ["Ga", 0.3333, 0.6667, 0.4741], ["Ga", 0.3333, 0.1667, 0.4741], ["Ga", 0.5, 0.5, 0.4741], ["Ga", 0.6667, 0.8333, 0.4741], ["Ga", 0.5, 0.0, 0.4741], ["Ga", 0.6667, 0.3333, 0.4741], ["Ga", 0.8333, 0.6667, 0.4741], ["Ga", 0.8333, 0.1667, 0.4741], ["N", 0.1667, 0.6667, 0.4609], ["N", 0.3333, 1.0, 0.4609], ["N", 0.1667, 0.1667, 0.4609], ["N", 0.3333, 0.5, 0.4609], ["N", 0.5, 0.8333, 0.4609], ["N", 0.5, 0.3333, 0.4609], ["N", 0.6667, 0.6667, 0.4609], ["N", 0.8333, 1.0, 0.4609], ["N", 0.6667, 0.1667, 0.4609], ["N", 0.8333, 0.5, 0.4609], ["N", 0.0, 0.8333, 0.4609], ["N", 1.0, 0.3333, 0.4609], ["Ga", 0.1667, 0.6667, 0.4203], ["Ga", 0.3333, 1.0, 0.4203], ["Ga", 0.1667, 0.1667, 0.4203], ["Ga", 0.3333, 0.5, 0.4203], ["Ga", 0.5, 0.8333, 0.4203], ["Ga", 0.5, 0.3333, 0.4203], ["Ga", 0.6667, 0.6667, 0.4203], ["Ga", 0.8333, 1.0, 0.4203], ["Ga", 0.6667, 0.1667, 0.4203], ["Ga", 0.8333, 0.5, 0.4203], ["Ga", 0.0, 0.8333, 0.4203], ["Ga", 1.0, 0.3333, 0.4203], ["N", 0.0, 0.5, 0.407], ["N", 0.1667, 0.8333, 0.407], ["N", 0.0, 0.0, 0.407], ["N", 0.1667, 0.3333, 0.407], ["N", 0.3333, 0.6667, 0.407], ["N", 0.3333, 0.1667, 0.407], ["N", 0.5, 0.5, 0.407], ["N", 0.6667, 0.8333, 0.407], ["N", 0.5, 0.0, 0.407], ["N", 0.6667, 0.3333, 0.407], ["N", 0.8333, 0.6667, 0.407], ["N", 0.8333, 0.1667, 0.407], ["Ga", 0.0, 0.5, 0.3664], ["Ga", 0.1667, 0.8333, 0.3664], ["Ga", 0.0, 0.0, 0.3664], ["Ga", 0.1667, 0.3333, 0.3664], ["Ga", 0.3333, 0.6667, 0.3664], ["Ga", 0.3333, 0.1667, 0.3664], ["Ga", 0.5, 0.5, 0.3664], ["Ga", 0.6667, 0.8333, 0.3664], ["Ga", 0.5, 0.0, 0.3664], ["Ga", 0.6667, 0.3333, 0.3664], ["Ga", 0.8333, 0.6667, 0.3664], ["Ga", 0.8333, 0.1667, 0.3664], ["N", 0.1667, 0.6667, 0.3531], ["N", 0.3333, 1.0, 0.3531], ["N", 0.1667, 0.1667, 0.3531], ["N", 0.3333, 0.5, 0.3531], ["N", 0.5, 0.8333, 0.3531], ["N", 0.5, 0.3333, 0.3531], ["N", 0.6667, 0.6667, 0.3531], ["N", 0.8333, 1.0, 0.3531], ["N", 0.6667, 0.1667, 0.3531], ["N", 0.8333, 0.5, 0.3531], ["N", 0.0, 0.8333, 0.3531], ["N", 1.0, 0.3333, 0.3531], ["H", 0.3333, 1.0, 0.332], ["H", 0.1667, 0.1667, 0.332], ["H", 0.3333, 0.5, 0.332], ["H", 0.5, 0.8333, 0.332], ["H", 0.6667, 0.6667, 0.332], ["H", 0.6667, 0.1667, 0.332], ["H", 0.8333, 0.5, 0.332], ["H", 0.0, 0.8333, 0.332], ["H", 1.0, 0.3333, 0.332], ["Ga", 0.9998, 0.5049, 0.9993], ["Ga", 0.1623, 0.8332, 0.9999], ["Ga", 0.0087, 0.0091, 0.9976], ["Ga", 0.1676, 0.3379, 0.0012], ["Ga", 0.3303, 0.6686, 0.9976], ["Ga", 0.3379, 0.1658, 0.0005], ["Ga", 0.4965, 0.4974, 0.0005], ["Ga", 0.6701, 0.8323, 0.9978], ["Ga", 0.5041, 0.9984, 0.9992], ["Ga", 0.6702, 0.33, 0.0012], ["Ga", 0.8269, 0.6609, 0.0006], ["Ga", 0.8385, 0.1694, 0.0041], ["N", 0.1667, 0.6695, 0.0129], ["N", 0.3356, 0.9972, 0.0127], ["N", 0.1723, 0.1715, 0.0134], ["N", 0.334, 0.505, 0.0132], ["N", 0.502, 0.8308, 0.0116], ["N", 0.5037, 0.3333, 0.013], ["N", 0.6613, 0.6644, 0.0136], ["N", 0.8382, 0.9996, 0.0124], ["N", 0.6674, 0.1643, 0.015], ["N", 0.8324, 0.4985, 0.014], ["N", 0.9942, 0.835, 0.0125], ["N", 0.0038, 0.3406, 0.014], ["Ga", 0.1671, 0.6671, 0.0533], ["Ga", 0.334, 0.9993, 0.0534], ["Ga", 0.1671, 0.167, 0.0537], ["Ga", 0.3338, 0.5017, 0.0536], ["Ga", 0.5002, 0.8325, 0.0527], ["Ga", 0.5006, 0.3336, 0.0537], ["Ga", 0.6657, 0.6666, 0.0537], ["Ga", 0.834, 0.9983, 0.0534], ["Ga", 0.6658, 0.166, 0.0546], ["Ga", 0.8335, 0.4999, 0.054], ["Ga", 0.9989, 0.8339, 0.0532], ["Ga", 0.0012, 0.3356, 0.0543], ["N", 0.0, 0.5, 0.0671], ["N", 0.1667, 0.8333, 0.0671], ["N", 0.0, 0.0, 0.0671], ["N", 0.1667, 0.3333, 0.0671], ["N", 0.3333, 0.6667, 0.0671], ["N", 0.3333, 0.1667, 0.0671], ["N", 0.5, 0.5, 0.0671], ["N", 0.6667, 0.8333, 0.0671], ["N", 0.5, 0.0, 0.0671], ["N", 0.6667, 0.3333, 0.0671], ["N", 0.8333, 0.6667, 0.0671], ["N", 0.8333, 0.1667, 0.0671], ["Ga", 0.0, 0.5, 0.1077], ["Ga", 0.1667, 0.8333, 0.1077], ["Ga", 0.0, 0.0, 0.1077], ["Ga", 0.1667, 0.3333, 0.1077], ["Ga", 0.3333, 0.6667, 0.1077], ["Ga", 0.3333, 0.1667, 0.1077], ["Ga", 0.5, 0.5, 0.1077], ["Ga", 0.6667, 0.8333, 0.1077], ["Ga", 0.5, 0.0, 0.1077], ["Ga", 0.6667, 0.3333, 0.1077], ["Ga", 0.8333, 0.6667, 0.1077], ["Ga", 0.8333, 0.1667, 0.1077], ["N", 0.1667, 0.6667, 0.121], ["N", 0.3333, 1.0, 0.121], ["N", 0.1667, 0.1667, 0.121], ["N", 0.3333, 0.5, 0.121], ["N", 0.5, 0.8333, 0.121], ["N", 0.5, 0.3333, 0.121], ["N", 0.6667, 0.6667, 0.121], ["N", 0.8333, 1.0, 0.121], ["N", 0.6667, 0.1667, 0.121], ["N", 0.8333, 0.5, 0.121], ["N", 0.0, 0.8333, 0.121], ["N", 1.0, 0.3333, 0.121], ["Ga", 0.1667, 0.6667, 0.1616], ["Ga", 0.3333, 1.0, 0.1616], ["Ga", 0.1667, 0.1667, 0.1616], ["Ga", 0.3333, 0.5, 0.1616], ["Ga", 0.5, 0.8333, 0.1616], ["Ga", 0.5, 0.3333, 0.1616], ["Ga", 0.6667, 0.6667, 0.1616], ["Ga", 0.8333, 1.0, 0.1616], ["Ga", 0.6667, 0.1667, 0.1616], ["Ga", 0.8333, 0.5, 0.1616], ["Ga", 0.0, 0.8333, 0.1616], ["Ga", 1.0, 0.3333, 0.1616], ["N", 0.0, 0.5, 0.1749], ["N", 0.1667, 0.8333, 0.1749], ["N", 0.0, 0.0, 0.1749], ["N", 0.1667, 0.3333, 0.1749], ["N", 0.3333, 0.6667, 0.1749], ["N", 0.3333, 0.1667, 0.1749], ["N", 0.5, 0.5, 0.1749], ["N", 0.6667, 0.8333, 0.1749], ["N", 0.5, 0.0, 0.1749], ["N", 0.6667, 0.3333, 0.1749], ["N", 0.8333, 0.6667, 0.1749], ["N", 0.8333, 0.1667, 0.1749], ["Ga", 0.0, 0.5, 0.2154], ["Ga", 0.1667, 0.8333, 0.2154], ["Ga", 0.0, 0.0, 0.2154], ["Ga", 0.1667, 0.3333, 0.2154], ["Ga", 0.3333, 0.6667, 0.2154], ["Ga", 0.3333, 0.1667, 0.2154], ["Ga", 0.5, 0.5, 0.2154], ["Ga", 0.6667, 0.8333, 0.2154], ["Ga", 0.5, 0.0, 0.2154], ["Ga", 0.6667, 0.3333, 0.2154], ["Ga", 0.8333, 0.6667, 0.2154], ["Ga", 0.8333, 0.1667, 0.2154], ["N", 0.1667, 0.6667, 0.2287], ["N", 0.3333, 1.0, 0.2287], ["N", 0.1667, 0.1667, 0.2287], ["N", 0.3333, 0.5, 0.2287], ["N", 0.5, 0.8333, 0.2287], ["N", 0.5, 0.3333, 0.2287], ["N", 0.6667, 0.6667, 0.2287], ["N", 0.8333, 1.0, 0.2287], ["N", 0.6667, 0.1667, 0.2287], ["N", 0.8333, 0.5, 0.2287], ["N", 0.0, 0.8333, 0.2287], ["N", 1.0, 0.3333, 0.2287], ["H", 0.3333, 1.0, 0.2499], ["H", 0.1667, 0.1667, 0.2499], ["H", 0.3333, 0.5, 0.2499], ["H", 0.5, 0.8333, 0.2499], ["H", 0.6667, 0.6667, 0.2499], ["H", 0.6667, 0.1667, 0.2499], ["H", 0.8333, 0.5, 0.2499], ["H", 0.0, 0.8333, 0.2499], ["H", 1.0, 0.3333, 0.2499], ["Pr", 0.6053, 0.4127, 0.9298], ["Si", 0.9654, 0.8249, 0.8329], ["O", 0.4815, 0.8801, 0.8514], ["O", 0.0237, 0.2682, 0.6687], ["Pr", 0.2841, 0.8872, 0.8662], ["Si", 0.8179, 0.6448, 0.7026], ["O", 0.238, 0.2583, 0.7701], ["O", 0.9417, 0.0746, 0.708], ["O", 0.3421, 0.1562, 0.9624], ["Si", 0.3904, 0.317, 0.7838], ["O", 0.8728, 0.6904, 0.8516], ["Si", 0.0638, 0.8449, 0.9345], ["O", 0.834, 0.1038, 0.8319], ["O", 0.3522, 0.7657, 0.907], ["O", 0.3698, 0.1153, 0.8533], ["O", 0.5104, 0.0737, 0.8887], ["O", 0.8271, 0.7991, 0.7055], ["O", 0.7647, 0.6164, 0.9644], ["Si", 0.5465, 0.4579, 0.7291], ["O", 0.7375, 0.1568, 0.9211], ["Pr", 0.8046, 0.4756, 0.867], ["O", 0.9602, 0.4136, 0.8475], ["O", 0.0642, 0.0812, 0.9598], ["O", 0.4705, 0.6432, 0.8368], ["O", 0.3515, 0.0503, 0.7436], ["O", 0.4947, 0.1675, 0.6644], ["O", 0.9328, 0.8021, 0.7997], ["O", 0.3391, 0.6585, 0.6985], ["O", 0.6264, 0.2979, 0.6198], ["Si", 0.7535, 0.7296, 0.9436], ["O", 0.9573, 0.9813, 0.6218], ["O", 0.1296, 0.8784, 0.8339], ["O", 0.3526, 0.1388, 0.6197], ["O", 0.4096, 0.4043, 0.8123], ["Pr", 0.5731, 0.1532, 0.7123], ["O", 0.4854, 0.5473, 0.7124], ["O", 0.1121, 0.5178, 0.9199], ["O", 0.5047, 0.427, 0.7614], ["O", 0.1319, 0.8524, 0.9639], ["Si", 0.6938, 0.1616, 0.9527], ["O", 0.0159, 0.4956, 0.7972], ["O", 0.6544, 0.2564, 0.8447], ["Pr", 0.2047, 0.1447, 0.7233], ["O", 0.6765, 0.8628, 0.6203], ["O", 0.699, 0.8224, 0.9602], ["Si", 0.3094, 0.4097, 0.9446], ["O", 0.8828, 0.0716, 0.887], ["O", 0.6706, 0.2913, 0.9628], ["O", 0.3739, 0.9256, 0.7884], ["O", 0.2221, 0.7612, 0.6606], ["Si", 0.328, 0.5099, 0.7014], ["Pr", 0.7922, 0.2527, 0.8061], ["Pr", 0.1562, 0.9774, 0.6522], ["O", 0.2003, 0.4471, 0.8232], ["O", 0.9138, 0.8361, 0.9336], ["Pr", 0.2056, 0.7772, 0.7112], ["O", 0.3088, 0.6762, 0.96], ["O", 0.981, 0.5349, 0.9629], ["O", 0.6214, 0.8634, 0.8044], ["O", 0.2266, 0.6878, 0.7541], ["Si", 0.5629, 0.8141, 0.8358], ["O", 0.3743, 0.5904, 0.7846], ["O", 0.1503, 0.8177, 0.6158], ["Si", 0.2834, 0.6344, 0.9275], ["O", 0.5215, 0.5165, 0.6204], ["O", 0.9497, 0.9615, 0.8413], ["Si", 0.3687, 0.5257, 0.815], ["O", 0.7148, 0.5467, 0.7283], ["O", 0.7882, 0.1975, 0.6973], ["O", 0.6944, 0.864, 0.8586], ["O", 0.4682, 0.93, 0.6993], ["O", 0.8402, 0.1439, 0.6176], ["O", 0.3439, 0.5278, 0.9217], ["Si", 0.8658, 0.9261, 0.7268], ["Pr", 0.1402, 0.4171, 0.7652], ["O", 0.1708, 0.3682, 0.963], ["Si", 0.175, 0.3082, 0.6556], ["Pr", 0.8777, 0.9856, 0.7885], ["Si", 0.8867, 0.1464, 0.685], ["O", 0.0565, 0.7153, 0.9173], ["O", 0.2553, 0.2646, 0.9259], ["Pr", 0.4818, 0.8104, 0.7636], ["O", 0.7341, 0.9024, 0.746], ["O", 0.4294, 0.1969, 0.7907], ["Pr", 0.5256, 0.4108, 0.6591], ["O", 0.1824, 0.965, 0.6961], ["O", 0.5599, 0.0165, 0.9623], ["Si", 0.8213, 0.0016, 0.6305], ["O", 0.9968, 0.966, 0.7475], ["O", 0.1726, 0.996, 0.9198], ["O", 0.8434, 0.1878, 0.9662], ["O", 0.2167, 0.197, 0.6674], ["Si", 0.0921, 0.509, 0.828], ["O", 0.6601, 0.6366, 0.9184], ["O", 0.5027, 0.0105, 0.6213], ["Si", 0.1753, 0.695, 0.63], ["Si", 0.4369, 0.0757, 0.7728], ["Si", 0.5212, 0.1942, 0.8667], ["Pr", 0.9759, 0.2178, 0.9252], ["Si", 0.8489, 0.011, 0.8557], ["O", 0.448, 0.4494, 0.9626], ["Si", 0.5005, 0.1499, 0.6318], ["O", 0.6005, 0.1258, 0.7653], ["O", 0.4788, 0.314, 0.7112], ["O", 0.3197, 0.7002, 0.6188], ["Si", 0.9916, 0.5554, 0.9302], ["O", 0.2114, 0.3879, 0.7202], ["O", 0.1783, 0.3222, 0.6225], ["Pr", 0.5911, 0.9324, 0.8985], ["O", 0.0424, 0.5464, 0.6211], ["O", 0.9374, 0.2153, 0.7777], ["O", 0.7331, 0.5738, 0.6743], ["O", 0.3101, 0.4545, 0.6686], ["Pr", 0.131, 0.7578, 0.7919], ["O", 0.8443, 0.4632, 0.9148], ["O", 0.5704, 0.338, 0.8854], ["O", 0.7988, 0.0096, 0.6636], ["Pr", 0.4737, 0.8205, 0.6615], ["O", 0.1827, 0.6731, 0.834], ["O", 0.9677, 0.6595, 0.7061], ["Si", 0.2096, 0.1177, 0.9431]]}, "definitions": "The barrier for holes is the channel's valence edge less the insulator's, and that for electrons is the insulator's conduction edge less the channel's. By our own rule, the glass's valence edge passes over one filled level for every 20 anions, which in oxides usually puts it 0.2 to 0.7 eV under the highest, and with nitrogen can put it further. Its conduction edge passes over up to as many empty levels that are spread over fewer than ten atoms.", "run_times": ["r²SCAN and HSE06 on the channel's crystal in our DFT code (4 atoms): 11 s on 16 vCPUs (Intel Xeon).", "melt, quench and vibrations of the glass with PET-MAD, 6 runs (112 atoms): 1,250 to 3,687 s each on 4 vCPUs (AMD EPYC, Intel Xeon).", "r²SCAN relaxation of the glass in our DFT code, 6 runs (112 atoms): 266 to 708 s each on 16 vCPUs (Intel Xeon).", "levels of the glass in our DFT code, once with HSE06 and twice with dielectric-dependent PBE0, 6 runs (112 atoms): 241 to 460 s each on 16 vCPUs (AMD EPYC, Intel Xeon).", "melt and quench of the insulator on the channel with PET-MAD, 10 runs (289 atoms): 926 to 1,959 s each on 16 vCPUs (AMD EPYC, Intel Xeon).", "r²SCAN relaxation of the stack in our DFT code, 10 runs (379 atoms): 460 to 1,160 s each on 16 vCPUs (AMD EPYC, Intel Xeon)."]}